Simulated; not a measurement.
{"formula": "K2NpSnSe4", "space_group": "P2/m", "property": "Mössbauer parameters", "of": {"nucleus": "237Np"}, "method": {"name": "r²SCAN+rVV10", "program": "dft", "known_error": "In our tests its isomer shifts missed 6 measured ones by 6 mm/s on average, of a range of 92."}, "notes": ["The parameters are for atoms at rest. They are calculated with harder PAW data than usual. Velocities are for the γ ray of 59.54 keV. The coupling is eQVzz, for the ground level's tabulated quadrupole moment Q of +3886 mb (Stone, IAEA, INDC(NDS)-0833, 2021).", "The isomer shift is against NpAl₂, from the density at the nucleus by a straight line that is fitted to the measured shifts of 6 sites. So few sites, of which only one is in a metal, make the known error itself unsure. The one of Np(VI) was missed by 16 mm/s when it was left out of the fit. We haven't compared this nucleus's calculated couplings with measured ones.", "Spin–orbit coupling is left out, which can move the gradients at and beside Np and Sn. In our tests it moved some heavy elements' by next to nothing, and Bi's in Bi₂Se₃ by over half.", "The gradients are those of the magnetic state, whose order, uneven filling of the orbitals or slight distortion can give a site a gradient or an asymmetry that the structure's symmetry forbids.", "The remaining notes are on the crystal's structure and ground state.", "A partly filled 5f shell has several states in r²SCAN, and a calculation can end in one that is up to 0.1 eV per atom above the lowest, with another gap and another ranking of the magnetic orders.", "The ground state's moments on neptunium are the spins alone, without the orbital moments that spin–orbit coupling brings. The real moments on neptunium, and their order, may be quite different, or they may vanish.", "r²SCAN puts the filled 5f levels of neptunium too high and the empty ones too low, so the real gap may be much wider than r²SCAN's.", "r²SCAN+rVV10 can choose the wrong magnetic order, or give one to a crystal that really has none."], "values": {"sites": {"Np": {"isomer_shift_mm_per_s": 2, "quadrupole_coupling_mm_per_s": null}}}, "structure": {"cell": {"a": 7.511, "b": 4.262, "c": 7.798, "beta": 107.71}, "sites": [["K", "1a", 0, 0, 0], ["K", "1e", 0.5, 0.5, 0], ["Np", "1f", 0, 0.5, 0.5], ["Sn", "1g", 0.5, 0, 0.5], ["Se", "2m", 0.2249, 0, 0.7065], ["Se", "2n", 0.2458, 0.5, 0.2926]], "relaxed_in": "r²SCAN+rVV10", "starting_structure": "a calculated one from the Alexandria database"}, "ground_state": {"method": "r²SCAN+rVV10", "program": "dft", "energy_above_hull_meV_per_atom": 13, "magnetic_order": "antiferromagnetic"}, "notes_on_the_results": {"notes": ["At Np the calculation gives a quadrupole coupling eQVzz of +22.27 mm/s, from Vzz = +11.4 at 65° to its shortest bond (to Se) and η = 0.76, with Vzz in 10²¹ V/m².", "No quadrupole coupling is given as a value, since the f shell may be partly filled, and this calculation can't be relied on for which of its orbitals are filled.", "No hyperfine field is given, since at Np it usually comes mostly from the 5f electrons' orbital moment, which needs spin–orbit coupling."]}, "run_times": {"this_property": ["r²SCAN+rVV10 single point with electric field gradients (16 atoms, 80 k-points, spin-polarised, 800 eV cutoff): 2.8 min on 16 vCPUs (AMD EPYC)."]}}